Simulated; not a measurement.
{"formula": "InPS4", "space_group": "I-4", "property": "piezoelectric response", "method": {"name": "r²SCAN, from the Berry phases and stresses of strained cells, the Born charges and the vibrations at Γ, at 0 K", "program": "dft", "known_error": "In our tests of r²SCAN on three crystals like wurtzite, d₃₃ was 2 to 20% from the measured one, and a soft crystal's coefficients, or those whose electrons' and atoms' parts largely cancel, can be much further off."}, "notes": ["The coefficients are the independent ones of one domain, in Voigt's notation, with x along a and y in the plane of a and b. e is for a held strain, and d for a free crystal.", "The remaining notes are on the crystal's structure and ground state.", "The gap in r²SCAN is typically 20 to 30% too narrow, by our tests."], "caution": "Some of these results are doubtful; see the notes after them.", "structure": {"cell": {"a": 5.757, "c": 9.043}, "sites": [["In", "2a", 0, 0, 0], ["P", "2c", 0, 0.5, 0.25], ["S", "8g", 0.1953, 0.2688, 0.3693]], "relaxed_in": "r²SCAN", "starting_structure": "a measured one from the Crystallography Open Database"}, "values": {"largest_longitudinal_e_C_per_m2": 0.15, "largest_longitudinal_d_pC_per_N": 4.7, "largest_shear_d_pC_per_N": 20.1, "size_of_hydrostatic_d_pC_per_N": 0.0, "largest_longitudinal_g_mV_m_per_N": 61.3, "largest_thickness_coupling_k2_percent": 0.6, "largest_shear_thickness_coupling_k2_percent": 2.1, "largest_clamped_film_e31f_C_per_m2": 0.31, "largest_harvesting_figure_GPa": 1.0, "e_C_per_m2": {"e14": -0.03, "e15": -0.03, "e31": -0.22, "e36": -0.22}, "d_pC_per_N": {"d14": -1.6, "d15": -1.3, "d31": -5.9, "d36": -16.2}, "elastic_constants_GPa": {"C11": 38.0, "C12": 5.1, "C13": 20.5, "C33": 34.8, "C44": 20.2, "C66": 12.3, "C16": 1.4}}, "measured": ["Measured: C11 43.8 GPa (Brillouin scattering).", "Measured: C11 43.68 GPa (Brillouin scattering).", "Measured: C12 9.02 GPa (Brillouin scattering).", "Measured: C12 8.9 GPa (Brillouin scattering).", "Measured: C13 26.6 GPa (Brillouin scattering).", "Measured: C13 23.8 GPa (Brillouin scattering).", "Measured: C33 40.7 GPa (Brillouin scattering).", "Measured: C33 40.56 GPa (Brillouin scattering).", "Measured: C44 22.8 GPa (Brillouin scattering).", "Measured: C66 13.92 GPa (Brillouin scattering).", "Measured: C66 13.6 GPa (Brillouin scattering)."], "ground_state": {"method": "r²SCAN", "program": "dft", "energy_above_hull_meV_per_atom": 0, "magnetic_order": "none"}, "notes_on_the_results": {"notes": ["The longitudinal e is largest in size along (x, y, z) = (−0.32, 0.75, 0.58), at +0.15 C/m². Of that, −0.46 comes from the electrons with the atoms held, and +0.61 from the atoms' shifts.", "A plate's most nearly longitudinal thickness vibration has a coupling k² of up to 0.6%, with the plate's normal along (x, y, z) = (0.75, 0.34, 0.56). Along it, the static permittivity with the cell held is 8.4, and the stiffness against stretching is 47 GPa. A shear thickness vibration's k² is up to 2.1%, with the normal along (x, y, z) = (0.25, 0.71, 0.66). Its motion is along (x, y, z) = (0.93, −0.37, 0.09), with an e of 0.17 C/m² in size and a stiffness at zero field of 17.5 GPa. The static permittivity along that normal is 8.7.", "In a film that its substrate holds in the plane, the transverse coefficient e₃₁,f, which is the charge on its faces for a stretch in the plane, is up to 0.31 C/m² in size, with the film's normal along c. With that normal, e₃₁,f is −0.31 C/m² for a stretch along (x, y, z) = (0.92, 0.38, 0.00), against +0.31 for one across that. Of the −0.31, +0.52 comes from the electrons with the atoms held, and −0.83 from the atoms' shifts, to which the vibration at 113 cm⁻¹ (51% In and 47% S, by kinetic energy) gives −0.51. The harvesting figure e₃₁,f²/ε is up to 1.0 GPa, with the normal along c, where the film's relative permittivity is 10.1.", "In size, the largest longitudinal d is 4.7 pC/N, along (x, y, z) = (0.73, 0.37, 0.58). The largest voltage coefficient g of a plate with electrodes on its faces, which is d over the free crystal's permittivity, both along its normal, is 61.3 mV m/N, along (x, y, z) = (0.76, 0.38, 0.53). The largest shear coefficient of any cut is 20.1 pC/N in size, with the field along c, and the shear in the plane normal to the field. The crystal isn't polar, so an equal pressure on all sides gives no polarisation.", "The electrons' and the atoms' parts largely cancel, so e and the figures that follow from it are rough.", "The remaining notes are on the crystal's structure and ground state.", "Learned potentials relaxed some other structures of this formula and put them higher, and DFT didn't calculate them, so one may still be lower."]}, "run_times": {"this_property": ["r²SCAN DFPT Γ-point phonons, permittivity and Born charges with their ground state (6 atoms, 5×5×5 k-mesh, 5×5×5 k-mesh for the density and further k-points of its own for the field's response): 17 s on 16 vCPUs (AMD EPYC).", "r²SCAN single point with Berry-phase polarisation, 5 runs (6 atoms, 5×5×5 k-mesh): 10 to 20 s each on 4 vCPUs (AMD EPYC), summing to 78 s.", "Together these used 9.7 vCPU-minutes."]}}